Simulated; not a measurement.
{"formula": "Zr3Ti3CoAs2", "space_group": "P-62m", "property": "optical response and colour of a metal", "method": {"name": "r²SCAN", "program": "dft", "known_error": "In our tests on 21 metals, its reflectance near 633 nm missed the measured one by 4 percentage points in the median, but by 19 to 28 in copper, TiN and AuAl₂, and in an earlier test by 38 in VN."}, "notes": ["The spectrum is that of independent particles, without local fields or spin–orbit coupling. The free electrons' damping isn't calculated, but taken as 0.1 eV. The transitions between bands are smeared by 0.1 eV, and their lifetimes, which would smooth peaks and dips, are left out.", "A reflectance is a flat surface's at normal incidence, and the colour is that of its mirror reflection in daylight. They and ε are means over polarisations. The film is free-standing and has that mean ε, and the sunlight is AM1.5G. The sphere is far smaller than the wavelength, and a value for a range is a mean over photon energy. The dip is the lowest clear local minimum from 390 to 750 nm, and its place is only rough.", "The lowest plasmon is taken as the first energy at which ε₁ rises through zero with an ε₂ under 2, or under 5 if that zero is sharp. The strongest peak of energy loss can lie far higher. Over 8 eV ε₁ often grazes zero, so the plasmon can be many eV wide, and another zero could have counted. Its energy hasn't been tested against measurement.", "The remaining notes are on the crystal's structure and ground state.", "r²SCAN puts the magnetic metals Cr, Fe and Co too low in energy beside many of their compounds, so one that has been made can seem unstable, most of all where that element is among its competing phases."], "values": {"unscreened_plasma_energy_of_free_electrons_eV": 2.76, "least_unscreened_plasma_energy_over_polarisations_eV": 1.83, "polarisation_of_plasmon_and_onset": "along c", "lowest_plasmon_eV": 18.18, "interband_onset_eV": null, "reflectance_percent": {"450 nm": 47, "550 nm": 45, "633 nm": 53, "650 nm": 54}, "permittivity_at_633_nm": {"ε1": 0.44, "ε2": 17}, "dip_in_reflectance": {"wavelength_nm": 480, "reflectance_percent": 44}, "interband_ε2": {"0.5 eV": 74, "0.75 eV": 39, "1 eV": 35, "1.25 eV": 35, "1.5 eV": 26, "2 eV": 17, "3 eV": 20, "5 eV": 9.4}, "colour_CIELAB": {"L*": 74, "a*": 5, "b*": -1, "C*": 5}, "sunlight_absorbed_by_an_opaque_piece_percent": 45, "daylight_through_a_10_nm_film_percent": 28, "width_of_hyperbolic_range_eV": 0.0, "absorption_of_a_small_sphere_in_water_um2_per_um3": {"400 to 700 nm": 13, "700 to 1350 nm": 4.7}, "mean_interband_ε2_from_800_to_2500_nm": 39}, "structure": {"cell": {"a": 7.143, "c": 3.543}, "sites": [["Zr", "3f", 0.4095, 0, 0], ["Ti", "3g", 0.7624, 0, 0.5], ["Co", "1a", 0, 0, 0], ["As", "2d", "1/3", "2/3", 0.5]], "relaxed_in": "r²SCAN", "starting_structure": "a calculated one from the Open Quantum Materials Database"}, "ground_state": {"method": "r²SCAN", "program": "dft", "energy_above_hull_meV_per_atom": 16, "magnetic_order": "none"}, "notes_on_the_results": {"notes": ["The free electrons' plasma energy is 2.76 eV (1.8 across c and 4.0 along c). The plasmon is given for light polarised along c, where the crystal conducts best. That polarisation's ε₁ first rises through zero at 0.82 eV, but with an ε₂ of 36 that is too damped to count as a plasmon. The lowest zero that is sharp, or has little loss, is the plasmon at 18.18 eV.", "Up to 8 eV, the mean ε₂ of the transitions between bands has a local peak of 20 at 3.0 eV. For light polarised along c, the ε₂ of the transitions between bands is already over 1 at 0.3 eV, the lowest energy that is looked at, so no onset is given. A clear window, in which it stays under 1 just above the plasmon, is looked for only where the plasmon lies under 5 eV.", "At 633 nm, by axis, ε is 3.4 + 19i across c and −5.5 + 14i along c. Depending on the polarisation, it reflects 50% across c and 57% along c, a contrast of 7 points.", "The absorption of a small sphere of it in water has no strong, clear peak between 0.5 and 5 eV, but rises to 57 μm² per μm³ by 5 eV. The sphere's plasmon needs ε₁ near −3.5 and a small ε₂.", "From 1.09 eV to 2.10 eV, ε₁ is negative for one polarisation and positive for another, and that is the widest of several such stretches. But to count as hyperbolic it has to be larger in size than ε₂ in both, and no such range is 0.05 eV wide. Within that stretch it comes nearest at 1.28 eV, where ε is 7.4 + 32i across c and −9.0 + 38i along c."]}, "run_times": {"this_property": ["r²SCAN single point with independent-particle optics (9 atoms, 432 k-points, 144 bands, k·p interpolation between the k-points): 97 s on 4 vCPUs (AMD EPYC)."]}}